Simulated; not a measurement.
{"material": "amorphous Si oxynitride with 13% N", "nominal_atomic_percent": {"N": 8.48, "O": 56.77, "Si": 34.75}, "how_its_cells_were_made": "The learned potential PET-MAD-S 1.6 cooled 6 melts of about 97 atoms (starting temperature 4000 to 4500 K) at 88 to 99 K/ps, with its pressure corrected to DFT's, to 45% of their starting temperature, and then to 300 K in a few ps. VASP, in r²SCAN+rVV10 without spin, then relaxed each glass's atoms and volume at 0 K. Springs kept the hot anions from pairing. So fast a quench leaves more disorder than a real glass has, and the composition may really crystallise or unmix.", "cell": "Number 6 of 6. One cell's values scatter about the glass's.", "atoms_in_the_cell": {"N": 10, "O": 57, "Si": 36}, "structure": {"method": "A learned potential's quench, last relaxed in r²SCAN+rVV10 by our DFT code.", "cubic_cell_side_angstrom": 11.316, "positions_angstrom": {"N": [[7.14, 4.06, 10.87], [3.18, 3.27, 8.86], [1.17, 1.46, 7.82], [8.35, 9.95, 8.33], [0.85, 1.7, 10.71], [4.57, 5.1, 10.55], [10.13, 8.92, 6.01], [0.62, 8.37, 10.72], [6.92, 9.32, 1.36], [5.38, 9.0, 10.74]], "O": [[4.72, 5.14, 7.73], [6.66, 6.73, 6.69], [7.66, 9.95, 6.09], [8.81, 2.37, 5.7], [0.69, 5.71, 3.33], [2.73, 6.55, 0.85], [5.49, 9.95, 8.21], [7.31, 11.01, 10.5], [0.57, 3.26, 1.78], [9.17, 1.63, 3.22], [10.13, 0.04, 7.09], [4.63, 1.67, 7.57], [10.61, 3.62, 4.05], [8.4, 7.14, 4.75], [1.02, 10.62, 9.33], [2.31, 4.02, 0.2], [5.09, 2.75, 1.12], [8.92, 11.04, 1.53], [5.05, 0.14, 0.6], [1.98, 3.7, 6.41], [3.23, 0.77, 9.64], [3.22, 1.8, 4.99], [3.64, 6.13, 3.27], [1.19, 7.74, 5.36], [11.21, 1.37, 5.2], [3.03, 9.08, 9.35], [9.47, 5.03, 9.46], [7.96, 4.74, 5.57], [10.05, 4.07, 7.11], [0.85, 8.45, 7.91], [4.95, 11.26, 5.61], [2.77, 1.62, 1.27], [10.65, 7.82, 3.64], [9.85, 2.03, 0.68], [4.8, 7.54, 8.42], [0.7, 4.08, 8.7], [6.27, 6.6, 0.7], [7.36, 1.76, 1.03], [4.48, 8.18, 1.9], [9.95, 2.57, 9.36], [5.57, 2.07, 10.02], [9.78, 8.6, 1.43], [8.65, 9.42, 3.59], [7.67, 3.74, 8.0], [4.22, 6.81, 5.83], [1.98, 3.61, 3.79], [6.99, 6.01, 9.46], [6.93, 0.67, 7.4], [1.91, 8.0, 2.86], [5.83, 2.1, 5.2], [4.16, 4.3, 5.02], [9.19, 8.99, 10.44], [4.67, 0.86, 2.98], [6.09, 5.95, 4.22], [1.06, 10.44, 6.19], [2.53, 5.79, 9.52], [9.89, 0.15, 10.16]], "Si": [[10.43, 3.97, 8.68], [6.16, 5.51, 10.81], [10.48, 8.62, 11.3], [4.62, 1.14, 4.53], [8.56, 3.69, 6.6], [3.19, 7.26, 2.22], [9.43, 8.35, 4.54], [6.92, 10.35, 7.54], [1.62, 2.64, 0.67], [6.17, 10.37, 0.14], [3.8, 4.85, 9.0], [4.23, 1.94, 9.1], [1.6, 0.78, 9.4], [8.51, 9.54, 1.99], [7.88, 4.63, 9.38], [5.75, 8.13, 0.89], [6.35, 2.64, 0.07], [2.85, 3.36, 5.1], [0.81, 7.27, 3.83], [8.8, 1.33, 1.67], [5.12, 6.62, 7.17], [0.54, 8.87, 6.37], [9.17, 10.05, 6.84], [8.7, 10.42, 9.88], [4.51, 5.8, 4.57], [4.35, 1.34, 1.47], [10.45, 1.61, 10.56], [0.59, 4.09, 3.2], [1.38, 9.03, 9.36], [9.95, 2.21, 4.54], [0.29, 0.53, 6.57], [5.69, 1.14, 6.53], [4.62, 8.93, 9.2], [2.95, 5.42, 11.08], [7.28, 6.17, 5.3], [1.74, 3.11, 7.9]]}}, "density": {"method": "The volume that VASP's r²SCAN+rVV10 gave after the learned potential's quench.", "known_error": "It was 4% from the measured density (root mean square) in 45 oxide glasses and dense films.", "g_per_cm3": 2.36}, "thermal_conductivity": {"method": "Calculated by the harmonic theory of Allen and Feldman, in r²SCAN+rVV10 without spin, by our plane-wave PAW DFT code. That relaxed the cell's atoms again at its volume, to 0.003 eV/Å, and found its force constants by perturbation theory, at 500 eV and Γ. They were interpolated to 4×4×4 wavevectors, with the long-ranged forces of the Born charges. A mode's diffusivity sums its couplings to the others by the heat flux, and we gave that sum's delta function a Gaussian's standard deviation of 1.5 meV, which is four spacings of the lower half of the modes. The modes have Bose–Einstein statistics, and the structure is frozen at every temperature. Anharmonicity, the long free paths of sound waves, any electrons' heat and a film's interfaces are left out.", "known_error": "It usually reads low, and it failed its check on films. For about 55 bulk oxide glasses at room temperature, it gave a median 0.8 of the measured value, and 0.65 to 1.1 for eight in ten. About a quarter of those were measured as diffusivities, which we multiplied by our own heat capacities. For 19 oxide and nitride films the median was 0.8 too, but that range was 0.5 to 1.6, and it predicted the changes between one laboratory's films no better than assuming none. In–Zn and In–Ga–Zn oxides read 0.45 to 0.75, and no oxide of Hf or Zr could be checked. Other temperatures are nearly unchecked, and the cold values can be much lower still, as Si₃N₄'s was at 100 K.", "at_300_k_w_per_m_k": 0.978, "along_x_y_and_z_at_300_k_w_per_m_k": [1.06, 0.784, 1.09], "by_temperature_w_per_m_k": {"100 K": 0.45, "150 K": 0.651, "200 K": 0.794, "250 K": 0.899, "300 K": 0.978, "400 K": 1.09, "500 K": 1.16, "600 K": 1.2}}, "dielectric_response": {"method": "Perturbation theory in r²SCAN+rVV10 by our DFT code, on a shifted 2×2×2 mesh, with the ions' part from the harmonic modes at Γ. One soft mode can dominate that part in a cell.", "known_error": "These weren't themselves checked against measurements. In 356 oxide cells both constants were a median 2% above those of a method in VASP, whose static constant erred by about 25% against measured oxides. That one was 1.6 to 1.8 times too high for five of nine films with much La or Zr, and only 0.4 to 0.6 of the four highest measured constants, those of Nb₂O₅, SrTa₂O₆, LaLuO₃ and a bismuth borate.", "electronic_dielectric_constant": 2.38, "static_dielectric_constant": 4.3, "mean_born_charges_e": {"N": -1.95, "O": -1.66, "Si": 3.17}}, "run_times": ["r²SCAN+rVV10 relaxation, perturbation theory with a field and Allen–Feldman sums in our DFT code (103 atoms): 383 s on 16 vCPUs (AMD EPYC)."]}